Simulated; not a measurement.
{"formula": "AgGaSiSe4", "space_group": "I-4", "property": "point defect", "of": {"defect": "Al on Si's site"}, "method": {"name": "r²SCAN+rVV10 supercell at one k-point, searched from several starting structures in PBEsol, corrected for its size, and set against HSE06's band edges", "program": "VASP 6.6.1, with our DFT code for the band edges and the permittivity, and pydefect 0.10.1 for the correction", "known_error": "Twenty-four acceptors' levels were 0.26 eV from measured ones on average, and mostly too deep; formation energies were 0.5 eV off for Schottky and Frenkel pairs, nearly all in halides, and a like calculation of neutral oxygen vacancies was 0.8 eV off."}, "notes": ["Charges from +1 to −1 were calculated, in a supercell of 56 atoms whose images lie 11.5 Å apart. There, at one mean-value k-point, away from Γ, VASP relaxed seven defect structures with PBEsol, and then, with r²SCAN+rVV10, the best at each charge that the defect held. A relaxation stops, often at its first step in the second functional, once it is predicted to gain under 4 meV more in the first or 8 meV in the second, and that gain is counted. One that runs out of steps may have up to 50 meV left. The size correction (after Kumagai and Oba) uses a static permittivity of 9.3 to 10.0 by axis.", "The remaining notes are on the crystal's structure and ground state.", "r²SCAN+rVV10 puts Cu's and Ag's filled d levels too high, so such a compound's gap is typically 0.6 to 1.1 eV too narrow, and can close."], "caution": "Some of these results are doubtful; see the notes after them.", "structure": {"cell": {"a": 5.749, "c": 10.253}, "sites": [["Ag", "2a", 0, 0, 0], ["Ga", "2c", 0, 0.5, 0.25], ["Si", "2b", 0, 0, 0.5], ["Se", "8g", 0.2146, 0.2336, 0.6346]], "relaxed_in": "r²SCAN+rVV10", "starting_structure": "a guess, made by putting other elements into a structure that a learned potential had relaxed, and scaling its cell"}, "values": {"host_band_gap_eV": 2.64, "stable_charges": [0, -1], "further_charges_may_be_stable": true, "transition_levels": [{"charges": "0/-1", "above_valence_band_eV": null, "below_conduction_band_eV": null}], "formation_energy_with_fermi_level_at_valence_band_top_eV": {"0": null, "-1": 1.18}, "formation_energy_with_fermi_level_in_mid_gap_eV": -0.14, "growth_for_these_energies": {"favours_the_defect": "most", "chemical_potentials_from_elements_at_0_K_eV": {"Al": -2.48, "Si": -1.52}, "in_equilibrium_with": ["elemental Se", "solid Ga₂Se₃ from the Materials Project", "solid AgAlSe₂ from the Materials Project"]}}, "ground_state": {"method": "r²SCAN+rVV10", "program": "our DFT code", "energy_above_hull_meV_per_atom": 0, "magnetic_order": "none"}, "notes_on_the_results": {"notes": ["Aligned by the mean electrostatic potential, HSE06's valence-band top lies 0.38 eV below r²SCAN+rVV10's, and its conduction-band bottom 0.24 eV above r²SCAN+rVV10's, whose gap is 2.02 eV with the supercell's settings. Unless it is said below, a deep level stays put while those edges move, so its depth changes by that edge's shift.", "The level (0/−1) isn't settled: at a charge of 0, the search for a trapped hole found only one that has at most a quarter of its orbital on any one atom, and whose depth this method can't give. It isn't known whether the defect can turn positive.", "At a charge of −1, it has 4 Se at 2.37 Å, where Si had 4 Se at 2.29 Å.", "These further numbers aren't settled. At a charge of 0 the search for a trapped hole found one that is bound by 0.24 eV, but only 21% of it lies on its leading atom. The distortion that traps the hole costs 0.41 eV, so that its light would peak at 1.99 eV.", "These numbers aren't settled, and are only for information. With the Fermi level at the valence-band top, the formation energy came out at 1.04 eV or less at a charge of 0. A bound isn't a run's energy, but that of the next charge with a weakly bound carrier added.", "With the Fermi level less than 1.46 eV below the conduction-band bottom its energy is below zero, so it would form until it had pushed the Fermi level back.", "Only the nearest neighbours are listed, so longer bonds may be left out. HSE06 often makes so wide a gap too narrow, by a few tenths of an eV or, in the widest, by over 2 eV, so levels may lie further from one edge or both than is given, and one just inside the true gap may be missed. The edges' error also passes into the formation energies of charged states, and of those with a shallow or localised carrier."]}, "run_times": {"this_property": ["Our DFT code, r²SCAN single point, 2 runs (7 atoms): 9 s (4×4×4 k-mesh) and 13 s (245 k-points) on 4 vCPUs (AMD EPYC).", "Our DFT code, r²SCAN single point with band energies, 2 runs (7 atoms, 4×4×4 k-mesh): 8 s (bands at 13 k-points) and 14 s (bands at 63 k-points) on 4 vCPUs (AMD EPYC).", "Our DFT code, HSE06 single point with band energies (7 atoms, 4×4×4 k-mesh, bands at 3 k-points): 2.2 min on 16 vCPUs (Intel Xeon).", "Our DFT code, r²SCAN single point with band energies (7 atoms, 5×5×5 k-mesh, bands at 4 k-points): 14 s on 4 vCPUs (Intel Xeon).", "Our DFT code, r²SCAN DFPT Γ-point phonons, permittivity and Born charges with their ground state (7 atoms, 5×5×5 k-mesh, further k-points of its own for the field's response): 51 s on 16 vCPUs (Intel Xeon).", "pydefect, finite-size charge corrections, 9 runs: 2 to 3 s each on 4 vCPUs, summing to 21 s.", "Its runs, timed or not, include those on the perfect crystal, and any on an element, but not those behind its hull of competing phases."]}}